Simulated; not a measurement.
{"material": "bilayer HgBi₂S₄", "family": "bilayers of layered halides, oxides and other crystals", "design": {"layer": "HgBi2S4"}, "joint": "bilayer HgBi₂S₄", "method": "Two layers in vacuum, at 0 K, with their atoms and lattice relaxed in r²SCAN+rVV10 (PAW, 500 eV, and 700 eV for the lattice). They are also pressed up to 1.2 Å closer and relaxed again, and the lower minimum is kept. Stiffnesses are those between the layers' centres of mass, with each plane of atoms free to move as a whole, and that for shear is the mean of two directions. The parted layers keep the joint's lattice. Where a crystal has two unlike gaps that alternate, only one is calculated. Band gaps are found on a k-mesh, where any spin–orbit shift is r²SCAN's, and any shift to HSE06 is interpolated from a mesh that may be coarser. Energies and forces have no spin–orbit coupling or dipole correction. No other stacking, magnetic order or charge-density wave is sought.", "check_against_measurements": {"summary": "The gap was compared with those of 43 bulk crystals (Crystallography Open Database), 36 of them with halogens outermost. On the 40 that gave a value it was 0.02 Å too wide on average, and 0.11 Å off in a change between two of them, against 1.0 Å for predicting none. Only three had gaps under 2 Å, which came out about 0.16 Å too narrow, and without them the error is 0.09 Å against 0.46. All but one had at most 8 atoms in a layer's cell, as only half of the list does. The comparison leaves out hydroxides, which are unchecked, and five layers with pnictogens outermost that had been compared earlier, one of which was 1.1 Å wider than its bulk crystal. The stiffnesses were compared with 13 crystals' each, nearly all from a bulk crystal's elastic constants or vibrations, which needn't be a bilayer's. A change in the shear stiffness was off by a factor of 2.3, against 2.7 for predicting none, and one in the normal stiffness by a factor of 2.6, which is no better than predicting none. Without that same pnictogen the factors are 1.5 and 1.9. The work of separation is unchecked.", "properties": {"gap between the layers": {"bar": "met", "least_change_taken_as_resolved": "0.35 Å"}}, "failed": {"normal stiffness": "an error in a change of 0.96 in the logarithm, against a bar of 0.25 and 0.88 for predicting no change"}}, "start": "The layers began as they lie in a library's structure of the crystal, in space group 12, which a learned potential had relaxed. Their gap began at 2.07 Å. Once relaxed, they were pressed 0.8 Å closer and relaxed again, which led to the same energy, within 0.002 J/m².", "spins": "The calculation has no spin polarisation.", "k_mesh": [14, 8], "values": {"normal_stiffness_GPa_per_nm": 106.6, "breathing_mode_per_cm": 36.8, "breathing_mode_share_of_rigid_motion": 0.9, "shear_stiffness_GPa_per_nm": 18.6, "shear_modes_per_cm": [11.3, 18.1], "gap_between_outermost_nuclei_angstrom": 1.976, "nearest_atoms": "S–Bi", "nearest_distance_angstrom": 3.12, "work_of_separation_J_per_m2": 0.565, "rigid_pull_angstrom_and_J_per_m2": [[-0.36, 0.1206], [-0.18, 0.0253], [0.0, 0.0], [0.18, 0.0178], [0.36, 0.0601], [0.54, 0.1142], [0.72, 0.172], [0.9, 0.2288], [1.08, 0.2816]], "one_layer_as_it_lies_in_the_joint": {"method": "HSE06 plus r²SCAN's spin–orbit shift", "band_gap_eV": 1.86}, "bilayer": {"method": "HSE06 plus r²SCAN's spin–orbit shift", "band_gap_eV": 1.68}}, "structure_before_relaxing": {"lattice_angstrom": [[4.1156, 0.0, 0.0], [-2.0578, 7.2966, 0.0], [0.0, 0.0, 25.92]], "symbols": ["Hg", "S", "S", "Bi", "Bi", "S", "S", "Hg", "S", "S", "Bi", "Bi", "S", "S"], "positions_angstrom": [[0.0, 0.0, 9.813], [2.058, 6.12, 7.727], [0.0, 1.177, 11.898], [0.0, 4.16, 8.127], [2.058, 3.137, 11.498], [2.058, 2.381, 9.002], [0.0, 4.916, 10.623], [0.0, 3.477, 16.08], [0.0, 2.366, 18.193], [0.0, 4.588, 13.967], [2.058, 0.362, 17.716], [2.058, 6.592, 14.444], [2.058, 5.875, 16.997], [2.058, 1.079, 15.163]], "layer": [0, 0, 0, 0, 0, 0, 0, 1, 1, 1, 1, 1, 1, 1]}, "structure": {"lattice_angstrom": [[4.0612, 0.0, 0.0], [-2.0306, 7.1552, 0.0], [0.0, 0.0, 25.92]], "symbols": ["Hg", "S", "S", "Bi", "Bi", "S", "S", "Hg", "S", "S", "Bi", "Bi", "S", "S"], "positions_angstrom": [[0.0, 0.088, 9.842], [2.031, 6.073, 7.786], [0.0, 1.157, 11.969], [0.0, 4.218, 8.287], [2.031, 3.076, 11.588], [2.031, 2.345, 9.104], [0.0, 4.906, 10.728], [0.0, 3.392, 16.081], [0.0, 2.226, 18.134], [0.0, 4.423, 13.946], [2.031, 0.371, 17.637], [2.031, 6.376, 14.411], [2.031, 5.637, 16.904], [2.031, 1.046, 15.172]], "layer": [0, 0, 0, 0, 0, 0, 0, 1, 1, 1, 1, 1, 1, 1]}, "run_times": ["r²SCAN+rVV10 relaxation of the lattice in the DFT code, 2 runs (14 atoms): 540 to 843 s each on 16 vCPUs (AMD EPYC, Intel Xeon).", "r²SCAN+rVV10 relaxation, 3 runs (7 to 14 atoms): 27 to 179 s each on 16 vCPUs (AMD EPYC, Intel Xeon).", "r²SCAN+rVV10 single points, 9 runs (14 atoms): 99 to 1,005 s each on 16 vCPUs (AMD EPYC, Intel Xeon).", "r²SCAN+rVV10 band edges, 4 runs (7 to 14 atoms): 21 to 43 s each on 16 vCPUs (AMD EPYC, Intel Xeon).", "r²SCAN spin–orbit band edges (7 atoms): 166 s on 16 vCPUs (Intel Xeon).", "HSE06 band edges, 2 runs (7 to 14 atoms): 243 to 480 s each on 16 vCPUs (AMD EPYC).", "r²SCAN spin–orbit band edges (14 atoms): 98 s on 60 vCPUs (AMD EPYC)."]}